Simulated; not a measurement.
{"material": "amorphous Si₆₄B₃₆ at 1.977 g/cm³", "family": "covalent amorphous films", "design": {"base": "Si", "second": "B", "second_percent": 36, "third": null, "third_percent": 0, "fourth": null, "fourth_percent": 0, "packing": 84}, "nominal_atomic_percent": {"B": 36.0, "Si": 64.0}, "method": "One cell of this glass, which learned potentials quenched from the melt and DFT then relaxed. One cell's values scatter about the glass's. Springs hindered gas molecules from forming while it was hot, and where there is Si they also hinder any O from bonding to C or H. The density is an input. So fast a quench leaves far more dangling bonds than a real film has, and the composition may really crystallise or unmix. VASP then calculated the cells in r²SCAN+rVV10 at one k-point, without spin. A cell counts as relaxed if no force is over 0.15 eV/Å. A learned potential proposes how the ions follow a strain or a field, and directions in which it slides are pinned. That can leave one cell's modulus a fifth too high. The moduli are Voigt's averages, an upper bound. Neighbours are counted within 0.4 Å of the sum of their covalent radii but not across four-membered rings, and their means are over the atoms other than hydrogen. The mean bond length averages each kind of bond's median, and leaves out bonds to hydrogen. The formation energy is from the elements' crystals and molecules, whose runs had their own cutoff and k-meshes, with no correction. The electrons' responses are plain r²SCAN's. The spectrum is of independent electrons on a finer mesh, with the empty bands raised by HSE06's shift. The index is at 633 nm, from ε∞ in a finite field, with that spectrum's dispersion. A defect's absorption can pull a cell's index below √ε∞.", "check_against_measurements": {"summary": "Against measurements on deposited films, at their measured densities, this method's mean error, and its root-mean-square error in a change, were: Young's modulus 15% high and 31% (9 cases, and 4 with no value); index 31% high and 76% (10 cases, and 7 with no value); dielectric constant κ 4% low and 23% (13 cases, and 1 with no value). Over amorphous materials of all sorts, they were 1% high and 2% for 50 bond lengths, and 1% high and 13% for 53 coordination numbers. The index did no better than predicting no change. No formation energy or thermal conductivity was compared.", "properties": {"Young's modulus": {"bar": "missed, with an error in a change of 31%, against a bar of 22% and 143% for predicting no change", "least_change_taken_as_resolved": "37%"}, "dielectric constant κ": {"bar": "missed, with an error in a change of 23%, against a bar of 15% and 40% for predicting no change", "least_change_taken_as_resolved": "27%"}, "mean bond length": {"bar": "missed, with an error in a change of 2.7% among films, against a bar of 2% and 22% for predicting no change", "least_change_taken_as_resolved": "4%"}, "mean coordination number": {"bar": "missed, with an error in a change of 13% (15% among films), against a bar of 10% and 69% for predicting no change", "least_change_taken_as_resolved": "17%"}}, "failed": {"refractive index": "an error in a change of 76%, against a bar of 3.5% and 18% for predicting no change"}}, "atoms_in_the_cell": {"B": 36, "Si": 64}, "density_g_per_cm3": 1.977, "youngs_modulus_gpa": 107.451, "mean_coordination": 4.5, "mean_bond_length_angstrom": 2.147, "formation_energy_ev_per_atom": 0.371, "pressure_gpa": -5.422, "bulk_modulus_gpa": 57.39, "shear_modulus_gpa": 45.225, "failures": [], "structure_from_the_learned_potential": {"cubic_cell_side_angstrom": 12.246, "positions_angstrom": {"B": [[11.833, 8.374, 5.055], [10.9, 1.53, 8.541], [8.057, 7.822, 0.681], [8.373, 9.329, 3.264], [8.667, 7.543, 3.695], [2.413, 8.982, 4.683], [8.247, 10.227, 9.293], [0.056, 9.243, 11.342], [11.406, 10.075, 4.989], [9.074, 8.286, 2.078], [7.13, 10.478, 10.651], [6.378, 8.325, 0.64], [11.9, 2.446, 7.625], [9.956, 10.898, 11.992], [11.683, 9.746, 9.803], [6.6, 9.759, 3.302], [12.242, 9.403, 6.403], [10.504, 0.153, 11.328], [1.577, 9.569, 3.303], [2.507, 10.813, 9.803], [7.518, 9.413, 1.57], [7.557, 8.885, 9.917], [8.673, 6.605, 1.804], [7.333, 8.451, 4.31], [7.874, 8.796, 8.172], [0.931, 10.447, 10.432], [0.634, 10.669, 0.025], [10.546, 9.38, 11.13], [11.084, 0.481, 9.776], [11.306, 9.932, 0.381], [1.232, 8.182, 5.818], [11.359, 11.687, 0.5], [1.036, 7.978, 4.065], [6.084, 9.094, 4.996], [12.09, 9.178, 3.523], [5.658, 9.384, 1.857]], "Si": [[2.63, 4.758, 4.1], [4.351, 0.85, 4.472], [5.678, 2.571, 1.678], [4.68, 1.389, 10.405], [2.071, 6.805, 7.283], [10.121, 7.226, 5.128], [4.136, 7.977, 7.625], [4.551, 3.157, 3.721], [9.93, 5.486, 0.515], [8.376, 11.751, 5.879], [11.05, 8.639, 1.863], [9.693, 10.757, 4.096], [5.477, 11.398, 7.515], [5.814, 8.859, 11.012], [1.876, 10.243, 6.294], [9.135, 1.315, 7.393], [7.769, 1.599, 9.368], [7.092, 9.894, 6.645], [9.473, 7.67, 7.404], [10.05, 10.936, 9.816], [0.466, 0.143, 10.999], [0.664, 5.994, 3.319], [3.406, 10.203, 8.075], [6.264, 3.31, 10.132], [8.006, 2.818, 5.973], [6.743, 6.145, 1.099], [7.365, 4.941, 6.685], [10.894, 12.223, 2.448], [1.942, 4.465, 6.455], [0.406, 11.337, 3.941], [4.869, 0.826, 0.439], [10.861, 5.933, 8.469], [5.926, 4.976, 4.75], [7.99, 10.925, 0.284], [9.14, 3.621, 3.963], [7.306, 0.676, 1.826], [7.772, 5.56, 3.387], [0.918, 7.416, 11.52], [9.278, 3.246, 0.364], [4.336, 10.824, 1.061], [9.272, 5.84, 10.271], [6.908, 3.906, 0.135], [4.261, 8.397, 5.283], [2.107, 0.254, 5.457], [4.283, 6.461, 3.995], [8.986, 8.026, 11.081], [9.399, 1.891, 2.301], [1.62, 1.941, 7.321], [6.299, 0.855, 5.886], [0.642, 6.907, 9.163], [11.801, 4.279, 6.804], [9.661, 1.859, 10.696], [11.007, 5.057, 4.683], [4.693, 7.519, 1.794], [6.281, 11.776, 3.667], [6.191, 7.561, 8.895], [2.915, 8.129, 0.249], [3.751, 9.934, 11.178], [11.546, 8.712, 8.131], [7.07, 5.333, 9.05], [6.315, 12.009, 9.605], [2.498, 0.668, 9.592], [11.972, 6.519, 1.127], [2.103, 10.09, 1.408]]}}, "structure_relaxed_by_dft": {"cubic_cell_side_angstrom": 12.246, "positions_angstrom": {"B": [[11.819, 8.309, 5.043], [10.887, 1.649, 8.656], [8.024, 7.826, 0.655], [8.395, 9.302, 3.248], [8.665, 7.497, 3.656], [2.393, 8.941, 4.686], [8.244, 10.129, 9.228], [0.025, 9.264, 11.31], [11.416, 10.019, 4.969], [9.093, 8.271, 2.076], [7.104, 10.444, 10.613], [6.36, 8.369, 0.653], [11.894, 2.48, 7.66], [9.903, 10.913, 11.967], [11.657, 9.871, 9.786], [6.638, 9.764, 3.339], [12.209, 9.357, 6.372], [10.485, 0.196, 11.333], [1.589, 9.54, 3.319], [2.515, 10.817, 9.828], [7.469, 9.419, 1.611], [7.485, 8.838, 9.9], [8.699, 6.617, 1.726], [7.355, 8.45, 4.326], [7.825, 8.707, 8.126], [0.909, 10.497, 10.435], [0.601, 10.697, 0.008], [10.521, 9.4, 11.073], [11.078, 0.42, 9.742], [11.263, 9.957, 0.358], [1.22, 8.114, 5.805], [11.303, 11.716, 0.504], [1.038, 7.947, 4.035], [6.089, 9.078, 5.01], [12.063, 9.153, 3.516], [5.649, 9.38, 1.894]], "Si": [[2.664, 4.766, 4.093], [4.411, 0.831, 4.478], [5.75, 2.586, 1.753], [4.684, 1.384, 10.493], [2.097, 6.74, 7.258], [10.119, 7.161, 5.063], [4.122, 7.993, 7.661], [4.647, 3.179, 3.815], [9.958, 5.464, 0.484], [8.357, 11.76, 5.868], [11.048, 8.644, 1.831], [9.695, 10.762, 4.09], [5.46, 11.459, 7.523], [5.759, 8.838, 11.025], [1.891, 10.205, 6.276], [9.154, 1.376, 7.39], [7.749, 1.575, 9.347], [7.053, 9.933, 6.684], [9.027, 7.145, 7.163], [9.973, 10.968, 9.813], [0.44, 0.185, 11.019], [0.702, 5.965, 3.26], [3.373, 10.21, 8.091], [6.266, 3.271, 10.192], [8.11, 2.964, 5.992], [6.741, 6.147, 1.076], [7.496, 5.143, 6.805], [10.887, 12.211, 2.473], [1.954, 4.439, 6.452], [0.456, 11.345, 3.885], [4.886, 0.832, 0.543], [10.804, 5.952, 8.392], [5.997, 5.083, 4.781], [7.94, 10.913, 0.28], [9.174, 3.656, 3.915], [7.337, 0.676, 1.861], [7.799, 5.565, 3.34], [0.895, 7.423, 11.473], [9.338, 3.232, 0.338], [4.33, 10.828, 1.092], [9.307, 5.822, 10.29], [6.976, 3.876, 0.168], [4.282, 8.383, 5.329], [2.13, 0.201, 5.457], [4.285, 6.477, 3.997], [8.944, 8.026, 11.058], [9.409, 1.888, 2.288], [1.626, 1.906, 7.329], [6.35, 0.991, 5.93], [0.658, 6.881, 9.117], [11.805, 4.31, 6.788], [9.7, 1.931, 10.586], [11.051, 5.022, 4.634], [4.66, 7.496, 1.787], [6.335, 11.797, 3.71], [6.098, 7.506, 8.991], [2.872, 8.184, 0.247], [3.755, 10.009, 11.2], [11.973, 8.805, 8.232], [7.04, 5.304, 9.156], [6.264, 12.023, 9.635], [2.51, 0.669, 9.65], [11.984, 6.537, 1.093], [2.072, 10.152, 1.405]]}}, "run_times": ["melt and quenches on learned NEPs in LAMMPS, and an anneal on PET-MAD-S 1.6, 6 runs (100 atoms): 2,320 to 4,535 s each on 4 vCPUs (AMD EPYC, Intel Xeon).", "r²SCAN+rVV10 relaxation in VASP, 3 runs (100 atoms): 434 to 880 s each on 16 vCPUs (AMD EPYC, Intel Xeon).", "r²SCAN response to a field in VASP, with no result: 50 s on 16 vCPUs (Intel Xeon).", "r²SCAN+rVV10 elastic constants in VASP, 3 runs (100 atoms): 456 to 1,138 s each on 16 vCPUs (AMD EPYC, Intel Xeon).", "HSE06 levels in VASP, 2 runs (100 atoms): 66 to 81 s each on 16 vCPUs (AMD EPYC, Intel Xeon).", "r²SCAN optical spectrum in VASP, 2 runs (100 atoms): 432 to 670 s each on 16 vCPUs (AMD EPYC).", "r²SCAN response to a field in VASP (100 atoms): 2,144 s on 16 vCPUs (AMD EPYC).", "r²SCAN+rVV10 force constants in VASP (100 atoms): 653 s on 16 vCPUs (AMD EPYC)."]}